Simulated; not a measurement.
{"formula": "CoPdO3", "space_group": "R-3", "property": "relaxed structure and formation energy", "method": {"name": "r²SCAN+U (U = 2.3 eV on Co)", "program": "dft", "known_error": "On oxides and halides with a U in our tests, it missed measured formation enthalpies by 0.03 eV per atom and volumes by 1% on average. Its competing phases and elements may have used any of our builds. Put on one zero, their energies agreed within 0.13 meV per atom in nine of ten, but about one magnetic run in fifty ended in another state."}, "notes": ["A learned potential took the relaxation's first steps, and DFT finished it. No distortion of lower symmetry was looked for, except any that an order of spins or orbitals brings, so the crystal may be unstable against one.", "The energies of the metals with a U, and of O₂, F₂ and Cl₂, each have a shift that is fitted to measured formation enthalpies.", "The formation energy is relative to Co's fitted energy, fcc Pd (ferromagnetic in r²SCAN, unlike the real metal; the moments lower that metal by about 10 meV per Pd atom) and O₂'s fitted energy.", "Our list of phases has no other structure of this formula, so none was compared.", "Its gap is called direct or indirect in the zone of the magnetic cell, which is twice as large as the crystal's primitive cell and folds its bands.", "In our tests on oxides, the gap in r²SCAN with a U missed measured ones by 0.5 eV on average, and was about as often too wide as too narrow.", "r²SCAN+U can choose the wrong magnetic order, or give one to a crystal that really has none."], "caution": "Some of these results are doubtful; see the notes after them.", "values": {"formation_energy_eV_per_atom": -0.89, "energy_above_hull_meV_per_atom": 48, "band_gap_eV": 1.36, "gap_is_direct": true, "least_direct_gap_eV": 1.36, "density_g_per_cm3": 6.74, "volume_Å3_per_atom": 10.52, "magnetic_order": "antiferromagnetic", "kind_of_order_is_decided_in_this_method": true, "net_moment_μB_per_formula_unit": 0.0, "dimensions_of_bonding": 3, "is_polar": false, "nearest_neighbours_Å": {"Co–O": 1.99, "Pd–O": 2.01}, "neighbours": {"Co": "6 O (3 at 1.99 and 3 at 2.20 Å) [CoO₆ octahedron, uneven bonds, angles 76 to 105°]", "Pd": "6 O (3 at 2.01 and 3 at 2.02 Å) [PdO₆ octahedron, angles 85 to 97°]", "O": "2 Co at 1.99 and 2.20 Å and 2 Pd at 2.01 and 2.02 Å"}, "shortest_distances_of_other_pairs_Å": {"Co–Pd": 2.79, "Pd–Pd": 2.98, "Co–Co": 3.06}, "lowest_mixture_of_other_formulas": [{"formula": "CoPd3O6", "space_group": "Cmmm", "share_of_atoms": 0.5, "formation_energy_eV_per_atom": -0.795, "structure_is_by_analogy": true}, {"formula": "Co3O4", "space_group": "Fd-3m", "share_of_atoms": 0.35, "formation_energy_eV_per_atom": -1.309, "structure_is_from": "the Materials Project"}, {"formula": "PdO2", "space_group": "Pnnm", "share_of_atoms": 0.15, "formation_energy_eV_per_atom": -0.547, "structure_is_by_analogy": true}], "energy_above_that_mixture_meV_per_atom": 48}, "structure": {"cell": {"a": 5.141, "c": 13.786}, "sites": [["Co", "6c", 0, 0, 0.1395], ["Pd", "6c", 0, 0, 0.3418], ["O", "18f", 0.0103, 0.3106, 0.2514]], "relaxed_in": "r²SCAN+U (U = 2.3 eV on Co)", "before_relaxation": {"source": "a calculated one from the Open Quantum Materials Database", "space_group": "R-3", "cell": {"a": 5.156, "c": 13.777}, "sites": [["Co", "6c", 0, 0, 0.141], ["Pd", "6c", 0, 0, 0.3429], ["O", "18f", 0.0072, 0.3094, 0.2498]]}}, "notes_on_the_results": {"notes": ["The hull is built from a list of measured and predicted phases of these elements, in the same method. Most of those were relaxed by a learned potential and then loosely by DFT, which in a few left the potential's cell as it was. Where a further search of such a phase's structure and magnetic order ended lower and lowers the hull, that result counts.", "Through its 6 O, Co shares a face with 1 Pd, edges with 3 Co, and corners with 9 Pd. Through its 6 O, Pd shares a face with 1 Co, edges with 3 Pd, and corners with 9 Co.", "The relaxed crystal is itself among the listed phases, one built by analogy with a form of NiCoO₃.", "Occupations of the d shells' natural orbitals, out of 1 for each spin, with U = 2.3 eV on Co: Co, majority 0.99 × 3, 0.98 × 2 and minority 0.97 × 2, 0.13 × 2, 0.05.", "The electrons with a U may settle in several states, and this is the lowest that a search found in this cell."]}, "run_times": {"relaxation_and_ground_state": ["The learned potential PET-OMat, first guess at the structure, which DFT may not use (10 atoms): 9 s on 4 vCPUs (AMD EPYC).", "r²SCAN+U single point, 14 runs: from 6 s (10 atoms, 4×4×4 k-mesh, light settings) to 24 s (20 atoms, 32 k-points, spin-polarised, light settings) on 4 vCPUs (AMD EPYC), summing to 2.9 min.", "r²SCAN+U single point, 4 runs: from 9 s (10 atoms, 432 k-points, spin-polarised) to 16 s (20 atoms, 256 k-points, spin-polarised) on 16 vCPUs (AMD EPYC), summing to 47 s.", "r²SCAN+U search for the lowest filling of the orbitals, 2 runs (spin-polarised, light settings): 11 s (20 atoms, 16 k-points) and 22 s (10 atoms, 3×3×3 k-mesh) on 4 vCPUs (AMD EPYC).", "r²SCAN+U relaxation, 2 runs (10 atoms): 9 s (432 k-points, 3 steps) and 11 s (98 k-points, spin-polarised, 6 steps) on 16 vCPUs (AMD EPYC).", "r²SCAN+U relaxation (10 atoms, 98 k-points, 7 steps): 15 s on 4 vCPUs (AMD EPYC).", "r²SCAN+U single point with band energies, 3 runs (20 atoms, 256 k-points, spin-polarised): from 14 s (bands at 15 k-points) to 21 s (bands at 46 k-points) on 16 vCPUs (AMD EPYC), summing to 52 s.", "Together these used 47 vCPU-minutes."]}}